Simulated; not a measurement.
{"property": "formation energy and charge levels of a defect in a 2D semiconductor or insulator", "host": "monolayer h-BN (honeycomb)", "formula": "BN", "defect": "vanadium (V) on a site of B beside O on a site of N", "symbol": "V_B–O_N", "series": ["Atoms on a site of B, beside O on a site of N, in monolayer h-BN, with what is put in changing", "Monolayers with V on the site of a cation beside O on the site of an anion, with the host changing"], "method": "Plane-wave PAW DFT in our DFT code, on a free-standing monolayer that repeats only in its plane, with no symmetry and no vibrations. r²SCAN+rVV10 made 84 rough relaxations in a cell of 50 sites at one k-point, from different sites, remade bonds, random moves and net spins, and from the lowest neutral shapes among 120 relaxations in a learned potential. The search had no starts from the learned potential PET-MAD. In 3,051 other cases its starts gave a neutral form over 0.1 eV (4% of a typical gap) below the other first starts' in 1.0%, and such a form of another defect in 2.4%. That test covered only neutral states. r²SCAN+rVV10 relaxed the lowest few at each charge in the main cell of 162 sites at Γ, and HSE06, which has no dispersion here, relaxed the lowest few of those, and each charge's shape at the next. r²SCAN+rVV10 also tried HSE06's lowest. rev-vdW-DF2 relaxed only r²SCAN+rVV10's lowest, or failing that HSE06's. Each of these three functionals has its own lattice, which is held. Forces were brought under 0.025 eV/Å. The charges from −2 to +2 were tried. The screened hybrid is a single point on HSE06's structure. It is r²SCAN with a share of exact exchange that follows the sheet's calculated screening, from 18% at short range to 100% at long range. Spin–orbit coupling is only in the values that name it, which are single points with any moment along the normal. Each listed charge's lowest state in the main cell was tested by our DFT code's search for lower electronic states. A charged cell is corrected to a lone defect by our own form of the dielectric-slab correction (after Komsa and others, Phys. Rev. X 4, 031044), with r²SCAN+rVV10's static polarisabilities and the far atoms' potentials.", "lab_check_and_known_error": "This kind missed its lab check for levels, sites and ionisation energies, and passed it for the type of doping. The levels were measured by tunnelling in Mo and W dichalcogenides on substrates, while these sheets are free, and are themselves uncertain by 0.1 to 0.35 eV. With spin–orbit shifts added, HSE06's one-electron levels missed 21 measured depths by 0.30 eV on average (14% of the gap, against a mark of 10%), mostly by being shallower, and ordered 87% of clearly different pairs rightly. Its charge transition levels missed 12 by 0.29 eV (15%), the screened hybrid's by 0.27 (14%), and both ordered only 55% rightly. HSE06 had the measured type of doping in 24 of 26 cases, and the site, shape or spin in 10 of 14, some of them measured on thicker crystals, and two hosts' ionisation energies missed by 3% on average. Before doubtful measurements were set aside those were 25 of 29, 10 of 15 and, for three hosts, 6%. No formation energy was checked against a measurement. In r²SCAN+rVV10, and mostly in Mo and W dichalcogenides, a cell about twice as large moved formation energies and levels by 0.02 eV on average (under 1% of the mean energy or gap), though a shallow carrier's can move by 0.2. In that functional VASP repeated 49 formation energies to 0.02 eV on average (0.7% of their mean size), and 99 levels to under 0.01 eV (0.3% of the gap). In 59 cases from across this kind, a search with three times the starts found an HSE06 state that was over 0.1 eV lower (4% of a typical gap) at 10 of 195 charges, by up to 0.85 eV, though at none in a Mo or W dichalcogenide.", "definitions": "A defect counts as named while its guests stay near their sites and no other atom leaves its own by most of a bond. Other defects of the same atoms, such as swaps, weren't searched in full. Charge transition levels are thermodynamic, between the lowest shapes and spins found at each charge, and include the weakly screened energy of charging a sheet in vacuum. Of the band gaps, only the screened hybrid's and G₀W₀'s have that energy too, so a level just beyond another method's edge (a negative depth) can be inside a free sheet's gap. The screened hybrid's depths can be a few tenths of an eV too large, as its gap is mostly wider than G₀W₀'s and lacks spin–orbit coupling. A substrate or a dielectric would narrow the gap, and make donors and acceptors shallower. A carrier spreads over the cell if its mean weight on the outer half of the atoms is over 60% of that on all. A charge that is only such a carrier isn't counted, and a method that doesn't hold a charge has no value for its levels. A defect that is positive at mid-gap acts as a donor, and one that is negative as an acceptor, while a neutral one may still be a deep trap. There two charges are given where a level lies within 0.1 eV, and a neutral defect's spread carrier counts as given up. The screening length is 2π times the in-plane polarisability. One-electron levels are Kohn–Sham eigenvalues above that method's valence band, aligned by the far atoms with no charge correction. They're among the ten bands on either side of the last filled one, less those that spread over the cell. Without spin or spin–orbit coupling each holds two electrons. HSE06's solid reservoirs have r²SCAN+rVV10's cells, which are scaled to its own minimum unless they hold layers, chains or molecules. In a limit that is rich in one of the host's elements, the monolayer sets the other's, and no further compound is considered. A method in which the monolayer is unstable against its elements has no such limits. Heights count from the bent sheet, and nearest atoms are in Å from the defect's middle, with z along the normal. Moments are Hirshfeld's. A small v is a vacancy.", "notes": ["The bottom of this sheet's conduction band is a weakly bound state near the vacuum level, so depths from it are less sure.", "HSE06 suits metals poorly, so its formation energies that rest on metallic vanadium are less sure, though the levels don't rest on that. In HSE06, r²SCAN+rVV10 and rev-vdW-DF2 that metal has a cohesion of about 3.5, 4.9 and 5.6 eV an atom.", "V_B–O_N(+1) bends or strains the whole cell, so its energy depends on the cell's size.", "V_B–O_N(-1) bends or strains the whole cell, so its energy depends on the cell's size.", "In HSE06 the level to the charge +2 lies well inside the valence band, and isn't listed.", "At the charge -2, HSE06 didn't hold a further electron at the defect."], "host_values": {"lattice_constants_Å": {"HSE06": [2.495], "r²SCAN+rVV10": [2.499], "rev-vdW-DF2": [2.509]}, "bonds_in_HSE06_Å": {"B–N": [1.44]}, "band_gap_eV": {"HSE06": 5.67, "screened hybrid": 7.72, "r²SCAN+rVV10": 5.21, "rev-vdW-DF2": 4.36, "r²SCAN+rVV10 with spin–orbit coupling": 5.21, "G₀W₀ from r²SCAN, on HSE06's structure": 7.34}, "valence_band_from_the_vacuum_eV": {"HSE06": -6.57, "screened hybrid": -7.85, "r²SCAN+rVV10": -6.04, "rev-vdW-DF2": -5.97, "r²SCAN+rVV10 with spin–orbit coupling": -6.04}, "static_screening_length_in_r²SCAN+rVV10_Å": 8.6, "formation_energy_eV_per_formula_unit": {"HSE06": -2.67, "r²SCAN+rVV10": -2.69, "rev-vdW-DF2": -2.55}}, "formation_energy_when_neutral_eV": {"caution": "Some of these results are doubtful; see the notes after them.", "from non-magnetic bcc V, O₂ gas, α-B and N₂ gas": {"HSE06": 1.79, "r²SCAN+rVV10": 2.53, "rev-vdW-DF2": 3.14}, "on the two limits": "They are lower bounds, since a guest's own compounds with the host's elements may form first, which can raise them by several eV.", "B-rich, with V from non-magnetic bcc V and O from O₂ gas": {"HSE06": -0.88, "r²SCAN+rVV10": -0.16, "rev-vdW-DF2": 0.59}, "N-rich, with V from non-magnetic bcc V and O from O₂ gas": {"HSE06": -0.88, "r²SCAN+rVV10": -0.16, "rev-vdW-DF2": 0.59}, "notes_on_the_results": {"caution": ["The defect bends or strains the whole cell, so its energies depend on the cell's size, and a substrate would change them."]}}, "energy_to_part_it_into_its_two_neutral_defects_eV": {"HSE06": 3.62, "r²SCAN+rVV10": 3.34, "rev-vdW-DF2": 3.03}, "charge_with_the_Fermi_level_at_mid_gap": {"HSE06": "0", "screened hybrid": "0", "r²SCAN+rVV10": "0", "rev-vdW-DF2": "0"}, "charges_stable_within_the_gap": {"HSE06": [1, 0, -1], "screened hybrid": [1, 0, -1]}, "charge_transition_levels": [{"transition": "(+1/0)", "from_the_vacuum_eV": {"HSE06": -5.08, "screened hybrid": -5.26, "r²SCAN+rVV10": -5.0, "rev-vdW-DF2": -4.97, "r²SCAN+rVV10 with spin–orbit coupling": -5.0}, "above_the_valence_band_eV": {"HSE06": 1.49, "screened hybrid": 2.59, "r²SCAN+rVV10": 1.04, "rev-vdW-DF2": 1.0, "r²SCAN+rVV10 with spin–orbit coupling": 1.05}, "below_the_conduction_band_eV": {"HSE06": 4.18, "screened hybrid": 5.13, "r²SCAN+rVV10": 4.16, "rev-vdW-DF2": 3.36, "r²SCAN+rVV10 with spin–orbit coupling": 4.16}}, {"transition": "(0/-1)", "caution": "Some of these results are doubtful; see the notes after them.", "from_the_vacuum_eV": {"HSE06": -1.29, "screened hybrid": -1.4, "r²SCAN+rVV10": -1.31, "rev-vdW-DF2": -1.48, "r²SCAN+rVV10 with spin–orbit coupling": -1.31}, "above_the_valence_band_eV": {"HSE06": 5.28, "screened hybrid": 6.45, "r²SCAN+rVV10": 4.73, "rev-vdW-DF2": 4.49, "r²SCAN+rVV10 with spin–orbit coupling": 4.73}, "below_the_conduction_band_eV": {"HSE06": 0.39, "screened hybrid": 1.27, "r²SCAN+rVV10": 0.48, "rev-vdW-DF2": -0.13, "r²SCAN+rVV10 with spin–orbit coupling": 0.48}, "notes_on_the_results": {"caution": ["In HSE06, the screened hybrid, r²SCAN+rVV10, rev-vdW-DF2 and r²SCAN+rVV10 with spin–orbit coupling electrons reach far into the cell's vacuum, so that state may not be bound."]}}], "agreement_of_the_methods": "HSE06, r²SCAN+rVV10 and rev-vdW-DF2 agree on the sign of the formation energy from the elements, and span 1.35 eV, or 43% of the largest. HSE06, screened hybrid, r²SCAN+rVV10 and rev-vdW-DF2 agree on its charge at mid-gap. From the vacuum, the 4 functionals' (+1/0) levels span 0.29 eV, or 5% of HSE06's gap. From the vacuum, the 4 functionals' (0/-1) levels span 0.19 eV, or 3% of HSE06's gap.", "states": [{"charge": 1, "method": "HSE06", "net_spin_μB": 2, "structure": "One V lies 1.18 Å along the normal and 0.07 Å sideways from a site of B, with 2 N at 1.81 Å, 1 O at 1.97 Å and 4 B at 2.78 (×2) and 2.83 (×2) Å. One O lies 0.34 Å along the normal and 0.19 Å sideways from a site of N, with 2 B at 1.44 Å and 1 V at 1.97 Å. The two sites are 1.44 Å apart. The sheet bends by 0.7 Å across the cell. The V and the O are 1.97 Å apart.", "largest_moments_μB": ["V 1.91"], "Bader_charges_e": ["V +1.69", "O -1.58"], "one_electron_levels_in_the_gap_eV": {"HSE06": ["2.27: up, empty, 82% on V, 11% on N, 5% on B", "3.64: up, empty, 72% on V, 15% on N, 8% on B, 5% on O", "3.69: up, empty, 63% on V, 27% on N, 9% on B", "3.92: up, empty, 61% on V, 18% on N, 14% on B, 6% on O", "5.46 (×2): up, empty, 72% on B, 23% on N", "3.20: down, empty, 84% on V, 8% on N, 5% on B", "4.16: down, empty, 77% on V, 11% on N, 8% on B", "4.43 (×2): down, empty, 63% on V, 21% on N, 14% on B", "4.53: down, empty, 73% on V, 12% on B, 11% on N", "4.60: down, empty, 63% on V, 15% on B, 14% on N, 8% on O", "5.47: down, empty, 73% on B, 23% on N", "5.50: down, empty, 71% on B, 22% on N, 5% on O"], "r²SCAN+rVV10 with spin–orbit coupling": ["0.28: filled", "1.29: empty", "2.47: empty", "2.72: empty", "2.78: empty", "3.24: empty", "3.28: empty", "3.32: empty", "3.47: empty", "3.66: empty", "3.87: empty", "4.68: empty", "4.71 (×2): empty", "4.74: empty", "5.09 (×2): empty", "5.12 (×2): empty"]}, "charge_correction_eV": 0.97, "nearest_atoms": ["V 0.00 -0.59 -1.80", "O 0.00 1.11 -0.81", "B -1.27 1.72 -0.52", "B 1.27 1.72 -0.52", "N 1.37 -1.32 -0.86", "N -1.37 -1.32 -0.86", "N -1.25 3.11 -0.30", "N 1.25 3.11 -0.30", "N 2.47 0.93 -0.50", "N -2.47 0.93 -0.50", "B 2.53 -0.54 -0.54", "B -2.53 -0.54 -0.54", "B 1.28 -2.74 -0.59", "B -1.28 -2.74 -0.59", "B 0.00 3.84 -0.25", "N 0.00 -3.42 -0.57"]}, {"charge": 0, "method": "HSE06", "net_spin_μB": 3, "structure": "One V lies 1.30 Å along the normal from a site of B, with 2 N at 1.91 Å and 1 O at 2.03 Å. One O lies 0.27 Å along the normal and 0.19 Å sideways from a site of N, with 2 B at 1.42 Å and 1 V at 2.03 Å. The two sites are 1.44 Å apart. The sheet bends by 0.8 Å across the cell. The V and the O are 2.03 Å apart.", "largest_moments_μB": ["V 2.80"], "Bader_charges_e": ["V +1.28", "O -1.62"], "one_electron_levels_in_the_gap_eV": {"HSE06": ["1.46: up, filled, 88% on V, 5% on N", "1.73: up, filled, 72% on V, 18% on N, 8% on B", "2.17: up, filled, 82% on V, 13% on N, 5% on B", "4.74: up, empty, 62% on V, 17% on N, 16% on B, 5% on O", "5.54: up, empty, 59% on V, 19% on N, 18% on B", "5.59: up, empty, 46% on V, 27% on B, 25% on N", "0.11: down, filled, 86% on N, 12% on B", "5.33: down, empty, 44% on V, 26% on N, 25% on B, 5% on O"], "r²SCAN+rVV10 with spin–orbit coupling": ["2.00: filled", "2.23: filled", "2.35: filled", "4.00: empty", "4.46: empty", "4.70: empty", "4.82: empty", "5.14: empty", "5.20: empty"]}, "nearest_atoms": ["V 0.00 -0.53 -2.03", "O 0.00 1.08 -0.79", "B -1.26 1.67 -0.54", "B 1.26 1.67 -0.54", "N 1.42 -1.35 -1.06", "N -1.42 -1.35 -1.06", "N -1.25 3.07 -0.30", "N 1.25 3.07 -0.30", "N 2.47 0.89 -0.56", "N -2.47 0.89 -0.56", "B 2.53 -0.59 -0.66", "B -2.53 -0.59 -0.66", "B 1.29 -2.73 -0.73", "B -1.29 -2.73 -0.73", "B 0.00 3.79 -0.24", "N 0.00 -3.43 -0.70"]}, {"charge": -1, "method": "HSE06", "net_spin_μB": 4, "structure": "One V lies 1.49 Å along the normal and 0.10 Å sideways from a site of B, with 2 N at 2.01 Å and 1 O at 2.16 Å. One O lies 0.12 Å along the normal and 0.14 Å sideways from a site of N, with 2 B at 1.40 Å and 1 V at 2.16 Å. The two sites are 1.44 Å apart. The sheet bends by 0.8 Å across the cell. The V and the O are 2.16 Å apart.", "largest_moments_μB": ["V 3.54", "O 0.06"], "Bader_charges_e": ["V +0.67", "O -1.65"], "one_electron_levels_in_the_gap_eV": {"HSE06": ["0.10: up, filled, 84% on N, 14% on B", "0.58: up, filled, 76% on N, 12% on B, 10% on V", "0.98: up, filled, 71% on N, 16% on B, 13% on V", "2.77: up, filled, 91% on V", "2.84: up, filled, 81% on V, 12% on N, 6% on B", "3.18: up, filled, 82% on V, 12% on N, 5% on B", "4.55: up, filled, 71% on V, 13% on N, 12% on B", "0.13 (×2): down, filled, 85% on N, 14% on B", "0.79: down, filled, 83% on N, 14% on B", "1.13: down, filled, 78% on N, 18% on B"], "r²SCAN+rVV10 with spin–orbit coupling": ["0.12 (×3): filled", "0.15: filled", "0.65: filled", "0.77: filled", "1.02: filled", "1.12: filled", "3.22: filled", "3.27: filled", "3.55: filled", "4.15: filled", "5.20: empty"]}, "charge_correction_eV": 1.02, "nearest_atoms": ["V 0.00 -0.46 -2.15", "O 0.00 1.02 -0.57", "B -1.25 1.63 -0.44", "B 1.25 1.63 -0.44", "N -1.38 -1.34 -0.99", "N 1.38 -1.34 -0.99", "N -1.25 3.06 -0.25", "N 1.25 3.06 -0.25", "N 2.47 0.88 -0.46", "N -2.47 0.88 -0.46", "B 2.50 -0.61 -0.58", "B -2.50 -0.61 -0.58", "B 1.28 -2.71 -0.69", "B -1.28 -2.71 -0.69", "B 0.00 3.77 -0.20", "N 0.00 -3.45 -0.68"], "next_states_found": [{"higher_by_eV": {"HSE06": 0.28}, "net_spin_μB": 2, "structure": "One V lies 0.89 Å along the normal and 0.48 Å sideways from a site of B, with 1 O at 1.85 Å, 2 N at 1.97 Å and 4 B at 2.24, 2.41 and 2.79 (×2) Å. One O lies 1.64 Å along the normal and 0.91 Å sideways from a site of N, with 1 B at 1.35 Å and 1 V at 1.85 Å. From it, that site's other neighbours are 1 B at 2.82 Å. The two sites are 1.44 Å apart. The sheet bends by 1.0 Å across the cell. The V and the O are 1.85 Å apart."}]}], "lowest_neutral_shapes_of_the_search": [{"method": "r²SCAN+rVV10, roughly, in the small cell", "above_the_lowest_eV": 0.0, "net_spin_μB": 3, "structure": "One V lies 1.28 Å along the normal from a site of B, with 2 N at 1.90 Å and 1 O at 2.03 Å. One O lies 0.20 Å along the normal and 0.16 Å sideways from a site of N, with 2 B at 1.42 Å and 1 V at 2.03 Å. The two sites are 1.44 Å apart. The sheet bends by 0.5 Å across the cell. The V and the O are 2.03 Å apart."}, {"method": "r²SCAN+rVV10, roughly, in the small cell", "above_the_lowest_eV": 1.5, "net_spin_μB": 1, "structure": "One V lies 0.72 Å along the normal and 0.41 Å sideways from a site of B, with 1 O at 1.79 Å, 2 N at 1.86 and 1.88 Å and 4 B at 2.26, 2.43, 2.71 and 2.74 Å. One O lies 1.54 Å along the normal and 0.69 Å sideways from a site of N, with 1 B at 1.40 Å and 1 V at 1.79 Å. From it, that site's other neighbours are 1 B at 2.69 Å. The two sites are 1.44 Å apart. The sheet bends by 0.5 Å across the cell. The V and the O are 1.79 Å apart."}, {"method": "r²SCAN+rVV10, roughly, in the small cell", "above_the_lowest_eV": 2.16, "net_spin_μB": 1, "structure": "One V lies 0.83 Å along the normal and 0.42 Å sideways from a site of B, with 1 O at 1.60 Å, 2 N at 1.89 Å and 4 B at 2.33 (×2) and 2.72 (×2) Å. One O lies 2.37 Å along the normal and 0.50 Å sideways from a site of N, with 1 V at 1.60 Å. From it, that site's other neighbours are 2 B at 2.96 Å. The two sites are 1.44 Å apart. The sheet bends by 0.2 Å across the cell. The V and the O are 1.60 Å apart."}], "run_times": ["r²SCAN+rVV10 single point in our DFT code (50 atoms): 9 s on 4 vCPUs (AMD EPYC).", "r²SCAN+rVV10 rough relaxations of the search, up to eight in turn, in our DFT code, 18 runs (50 atoms): 76 to 4,847 s each on 4 vCPUs (AMD EPYC 9755).", "relaxations with a learned potential, and not DFT (50 atoms): 10 s on one shared H100.", "r²SCAN+rVV10 single point in our DFT code, 5 runs (162 atoms): 28 to 242 s each on 16 vCPUs (AMD EPYC, AMD EPYC 9755).", "r²SCAN+rVV10 relaxation in our DFT code, 7 runs (162 atoms): 227 to 3,070 s each on 16 vCPUs (AMD EPYC 9755, Intel Xeon 6975P-C).", "HSE06 single point in our DFT code (162 atoms): 16 s on one H200.", "HSE06 relaxation in our DFT code, 9 runs (162 atoms): 22 to 81 s each on one H100.", "HSE06 search for a lower electronic state in our DFT code, 4 runs (162 atoms): 49 to 59 s each on one H100.", "screened hybrid single point in our DFT code (162 atoms): 33 s on one H200.", "screened hybrid single point with a search for a lower electronic state in our DFT code, 4 runs (162 atoms): 110 to 119 s each on one H100.", "rev-vdW-DF2 single point in our DFT code (162 atoms): 27 s on 16 vCPUs (AMD EPYC).", "rev-vdW-DF2 relaxation with a search for a lower electronic state in our DFT code, 4 runs (162 atoms): 367 to 578 s each on 16 vCPUs (AMD EPYC 9755).", "r²SCAN+rVV10 search for a lower electronic state in our DFT code, 3 runs (162 atoms): 466 to 512 s each on 16 vCPUs (AMD EPYC 9755).", "r²SCAN+rVV10 spin–orbit single point in our DFT code (162 atoms): 14 s on one H200.", "r²SCAN+rVV10 spin–orbit single point with a search for a lower electronic state in our DFT code, 3 runs (162 atoms): 28 to 32 s each on one H100."]}